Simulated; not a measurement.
{"defect": "Al in place of Si", "place": "10.3 Å from the electrode's outer plane at interface 1, in the amorphous SiO₂", "stack": "amorphous SiO₂ between Ru(0001) electrodes with 1.1 more O per nm²", "series": ["Al in place of the oxide's cation, in a stack of amorphous SiO₂ between Ru(0001) electrodes with 1.1 more O per nm², by its depth", "Impurities in place of the oxide's cation in the middle of the oxide, in a stack of amorphous SiO₂ between Ru(0001) electrodes with 1.1 more O per nm², by the element", "Al in place of the oxide's cation in the middle of the oxide, for amorphous SiO₂ between electrodes, by the electrode"], "model": "The clean cell has 185 atoms and an area of 95 Å², with sides of 9.8 and 9.8 Å. It repeats the electrode and the oxide with no vacuum, so it's a shorted capacitor with two interfaces, whose outer planes of metal are 21.1 Å apart. The electrode is 5 atomic planes of hcp Ru(0001). It has r²SCAN's lattice. The oxide has 1 O atom beyond its formula for each interface. The learned potential PET-MAD melted the oxide and cooled it over 19 ps to its bulk's density, with springs that kept the electrode whole, the silica fully bonded and the layers from mixing. r²SCAN took the lowest of 2 such stacks, tried 14 local disturbances on it (none of the last round lowered it by over 0.06 eV), and relaxed its atoms and period. A later switch of two bonds lowered it by 0.7 eV, and is included. It is one model, and a real interface has many structures. A barrier comes from a straight line through the oxide's inner potentials, extended towards the metal, though in a glass they can bend. ", "method": "Plane-wave PAW DFT, with waves that fade out about a cutoff of 510 eV and end at 561, a shifted 2×2×1 k-mesh and 0.2 eV of Gaussian smearing, extrapolated to none. The meta-GGA r²SCAN and the screened hybrid HSE06 each relaxed all the atoms, and the meta-GGA LAK is a single point on r²SCAN's structures. Each functional's last run had a search for lower electronic states, and a free spin unless a note says otherwise. A hybrid gives the oxide the widest gap of these, and is the least suited to the metal. The learned potential PET-MAD relaxed 15 starts at this site. r²SCAN relaxed 4 of the resulting forms, and then the lowest with its ions moved as for a higher and a lower charge. HSE06 began from r²SCAN's lowest, from any near rival of another charge, and with those moves if a level lay near the Fermi level. Before r²SCAN's lowest form was chosen, another learned potential relaxed 64 distortions of the best so far, which gave no new form to try. The lattice is the clean stack's. Every formation energy includes r²SCAN's step to a 4×4×1 mesh, which is +0.02 eV. The oxide's band edges are its bulk's in the same functional, lined up by the potential at its inner atoms. A glass's lie in the tails of its bands. The cell is neutral, so any charge on the defect comes from the electrodes, whose Fermi level sets it. Every value is for this cell's 10.5 × 10¹³ defects per cm², with no correction to a lone defect. Inside the oxide that density favours smaller charges, lowers a positive defect's levels and raises a negative one's. No value has vibrations or temperature.", "known_errors": "Against 10 measured barriers for electrons, in stacks with stoichiometric interfaces, HSE06 was 1.34 eV off on average (42% of their size), mostly too low. That failed our check, as it did no better between like cases than predicting no change. Against 8 measured barriers for electrons, in stacks with oxidised interfaces, HSE06 was 0.80 eV off on average (25% of their size), mostly too low. That failed our check, as it did no better between like cases than predicting no change. A defect's shift of the barrier had the measured sign in 9 of 9 cases in HSE06, as a median over sites, though 7 of those medians were under 0.1 eV. No formation energy or size of a shift was checked. Where this model's barriers differ from a real gate's, a defect inside the oxide can take another charge there, and its energy differs by about its charge times that. In r²SCAN, doubling the cell's area (at one k-point) lowered the formation energies of charged defects inside the oxide by 0.07 to 0.21 eV in HfO₂ (four cases, averaging 3.5% of their mean size) and by 0.4 to 0.5 eV in SiO₂ (three, 23%). It moved two in amorphous Al₂O₃ by −0.1 and +0.7 eV, the second of which had rebuilt the small cell's glass, and two at an interface by up to 0.06 eV. A harder search, from other random starts, agreed within 0.02 eV in 22 of 23 sampled cases, and lowered one O vacancy in a glass by 1.4 eV (23%). Both used only PET-MAD. Further starts from another learned potential lowered 5 of 50 cases by over 0.1 eV, by a median of 0.4 eV (19%) and up to 4.8, and the method says whether this case had those. No search annealed, so a lower form can still be missed, above all in a glass.", "notes": ["By a continuum model that is good to about a factor of two, with a charge of −1 its periodic copies raise the formation energy by roughly 0.5 eV, against a lone defect's between the same electrodes.", "With a free spin HSE06 makes a false magnet of this electrode (0.32 μB on its average atom), which its values here include.", "In HSE06 the spins of far atoms differ from the clean stack's, which adds noise to that energy."], "conventions": "A formation energy exchanges atoms with fcc Al and Si. A solid element has its r²SCAN structure and no spin, and a hybrid's energy for a metal is a doubtful zero. Edges and peaks count from the Fermi level, and the near atoms' places from the defect, with z rising through the oxide from interface 1 to 2. The barrier runs from the Fermi level to the oxide's conduction edge, and HSE06's is for its own relaxed stack. The bands' shift fades towards a far electrode because the two are shorted. A peak is one in the density of Kohn–Sham states on the oxide's atoms near the defect, between −5 and +2.8 eV, and isn't a charge transition level. An orbital of both spins that lay wholly on those atoms would count as two states. The defect's charge state counts from the clean site, and is inferred from the count of electrons, the spin and the electrode's gain of Bader electrons, where those agree. Other charge states are given if they were found within 0.7 eV in r²SCAN, or 0.35 in HSE06. The electrode's gain is a tenth to four fifths of the charge, since the oxide's polarisation offsets part of it, and its outer layer can take part.", "the_site_in_the_clean_stack_in_r²SCAN": [{"atom": "Si145", "bonds_angstrom": ["O 1.59", "O 1.60", "O 1.62", "O 1.64"], "bader_charge": 3.35}], "formation_energy_eV": {"HSE06": 1.33, "LAK": 0.91, "r²SCAN": 1.12}, "inferred_charge_state": {"HSE06": "−1", "LAK": "−1", "r²SCAN": "−1"}, "electron_barrier_of_the_clean_interface_eV": {"HSE06": 3.37, "LAK": 2.76, "r²SCAN": 3.07}, "agreement_of_the_functionals": {"formation_energy": "the same sign in all, with a spread of 0.42 eV, or 38% of its mean size"}, "relaxed_structure": {"HSE06": {"bonds_angstrom": {"Al186": {"O176": 1.7, "O93": 1.71, "O160": 1.74, "O95": 1.76}}, "largest_move_of_a_host_atom_angstrom": {"within 5 Å": 0.22, "beyond": 0.11}, "near_atoms_angstrom": {"Al186": [0.0, 0.0, 0.0], "O176": [-1.41, 0.82, 0.49], "O93": [1.33, 1.07, 0.09], "O160": [-0.3, -0.59, -1.61], "O95": [0.42, -1.41, 0.98], "Si102": [0.04, -2.1, -1.91], "Si123": [-0.52, -2.69, 0.87], "Si128": [2.78, 0.92, -0.5], "Si79": [-1.88, 2.09, 1.27], "O109": [-0.66, -3.02, -0.75], "O159": [2.84, 0.11, -1.91], "O173": [-1.84, -2.34, 1.75], "O84": [1.68, -2.3, -2.0], "O131": [-0.78, 3.29, 1.38], "O98": [3.71, 0.09, 0.54], "O156": [-2.25, 1.62, 2.78], "Si134": [2.85, -1.35, -2.55]}}, "r²SCAN": {"bonds_angstrom": {"Al186": {"O176": 1.7, "O93": 1.72, "O160": 1.74, "O95": 1.77}}, "largest_move_of_a_host_atom_angstrom": {"within 5 Å": 0.23, "beyond": 0.12}}}, "other_minima_without_the_electronic_search": {"r²SCAN": [{"eV_higher": 0.26, "bonded_to": "four O"}]}, "electrons": {"HSE06": {"oxide_edges_nearest_the_defect_in_the_clean_stack_eV": {"valence": -4.15, "conduction": 3.32}, "those_edges_as_the_layer_of_defects_shifts_them_eV": {"valence": -2.22, "conduction": 5.25}, "peaks_that_it_adds_in_that_gap": [{"eV": -1.96, "state": "filled", "states_on_the_near_atoms": 6.3, "mostly_on": ["O176", "O93", "O95", "O160"]}, {"eV": -1.51, "state": "filled", "states_on_the_near_atoms": 4.6, "mostly_on": ["O160", "O95", "O93", "O176"]}], "bader_electrons_gained_by_the_electrode": -0.55, "bader_charges": {"Al186": 2.58, "O176": -1.68, "O93": -1.68, "O160": -1.67, "O95": -1.68}, "their_changes_from_the_clean_stack": {"O176": 0.0, "O93": 0.0, "O160": 0.0, "O95": -0.01}, "spin_on_the_near_atoms_muB": 0.0, "shift_of_the_oxide's_bands_eV_by_distance_from_that_interface": {"5 Å": 1.41, "8 Å": 1.82, "12 Å": 1.93, "15 Å": 1.27, "17 Å": 0.71}}, "LAK": {"oxide_edges_nearest_the_defect_in_the_clean_stack_eV": {"valence": -3.48, "conduction": 2.74}, "those_edges_as_the_layer_of_defects_shifts_them_eV": {"valence": -1.6, "conduction": 4.62}, "peaks_that_it_adds_in_that_gap": [{"eV": -1.32, "state": "filled", "states_on_the_near_atoms": 7.3, "mostly_on": ["O176", "O93", "O95"]}, {"eV": -0.86, "state": "filled", "states_on_the_near_atoms": 3.7, "mostly_on": ["O160", "O95", "O176"]}], "bader_electrons_gained_by_the_electrode": -0.54, "bader_charges": {"Al186": 2.6, "O176": -1.7, "O93": -1.7, "O160": -1.69, "O95": -1.7}, "their_changes_from_the_clean_stack": {"O176": 0.0, "O93": 0.0, "O160": 0.0, "O95": 0.0}, "spin_on_the_near_atoms_muB": 0.0, "shift_of_the_oxide's_bands_eV_by_distance_from_that_interface": {"5 Å": 1.37, "8 Å": 1.77, "12 Å": 1.89, "15 Å": 1.24, "17 Å": 0.7}}, "r²SCAN": {"oxide_edges_nearest_the_defect_in_the_clean_stack_eV": {"valence": -3.33, "conduction": 3.03}, "those_edges_as_the_layer_of_defects_shifts_them_eV": {"valence": -1.45, "conduction": 4.91}, "peaks_that_it_adds_in_that_gap": [{"eV": -1.2, "state": "filled", "states_on_the_near_atoms": 7.3, "mostly_on": ["O176", "O93", "O95"]}, {"eV": -0.72, "state": "filled", "states_on_the_near_atoms": 4.0, "mostly_on": ["O160", "O95", "O176"]}], "bader_electrons_gained_by_the_electrode": -0.53, "bader_charges": {"Al186": 2.59, "O176": -1.68, "O93": -1.69, "O160": -1.68, "O95": -1.68}, "their_changes_from_the_clean_stack": {"O176": 0.0, "O93": 0.0, "O160": 0.0, "O95": 0.0}, "spin_on_the_near_atoms_muB": 0.0, "shift_of_the_oxide's_bands_eV_by_distance_from_that_interface": {"5 Å": 1.38, "8 Å": 1.78, "12 Å": 1.88, "15 Å": 1.24, "17 Å": 0.69}}}, "run_times": ["search of the defect's forms with the learned potential PET-MAD (185 atoms): 166 s on 16 vCPUs (Intel Xeon).", "relaxation with r²SCAN, 7 runs (185 atoms): 163 to 1,033 s each on 16 vCPUs (AMD EPYC, Intel Xeon).", "single point with r²SCAN, 4 runs (185 atoms): 195 to 629 s each on 16 vCPUs (AMD EPYC, Intel Xeon).", "relaxations with a learned potential, and not DFT (185 atoms): 12 s on one shared H100.", "single point with HSE06, 2 runs (185 atoms): 267 to 1,002 s each on one H200.", "relaxation with HSE06 (185 atoms): 164 s on one H100.", "single point with HSE06 (185 atoms): 198 s on one H100.", "relaxation with HSE06, 2 runs (185 atoms): 76 to 106 s each on one H200.", "single point with LAK, 2 runs (185 atoms): 747 to 1,327 s each on 16 vCPUs (AMD EPYC, Intel Xeon)."]}